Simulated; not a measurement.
{"formula": "U2Pu3O10", "space_group": "C2/m", "property": "Bader charges", "method": {"name": "r²SCAN+U (U = 1 eV on uranium and 1 eV on Pu), with Bader's analysis of the density", "program": "our DFT code", "known_error": "In our tests on over 100 crystals, our DFT code's and VASP's mean charges of an element differed by 0.01 e in the median, and by about 0.3 e at most, in perchlorates, where our DFT code's match a calculation with all the electrons."}, "notes": ["A Bader charge is not an oxidation state: in a salt it's usually smaller, and in an alloy it also counts how the atoms share the space.", "Our own script averages the atoms' charges, and gives any maximum of the density on a bond between two like atoms of a non-metal or metalloid to those atoms.", "The values leave out spin–orbit coupling.", "The remaining notes are on the crystal's structure and ground state.", "The ground state's moments on uranium and plutonium are the spins alone, without the orbital moments that spin–orbit coupling brings. The real moments on uranium and plutonium, and their order, may be quite different, or they may vanish.", "In our tests on UO₂, CeO₂ and CeF₃, the gap in r²SCAN+U was about 1 to 3 eV too narrow (against the measured gaps in Chen and Kaltsoyannis, J. Phys. Chem. C 126, 11426, 2022; Lukens et al., Chemical Science, 2023; and Itoh et al., Journal of Luminescence, 2009).", "r²SCAN+U can choose the wrong magnetic order, or give one to a crystal that really has none."], "caution": "The crystal's structure or ground state is in some doubt; see the notes after the results.", "values": {"mean_charges_e": {"U": 2.69, "Pu": 2.47, "O": -1.28}, "mean_basin_volumes_Å3": {"U": 15.8, "Pu": 15.5, "O": 12.2}}, "structure": {"cell": {"a": 12.136, "b": 5.432, "c": 8.595, "beta": 134.99}, "sites": [["U", "4i", 0.2006, 0, 0.8003], ["Pu", "2a", 0, 0, 0], ["Pu", "4i", 0.3991, 0, 0.5997], ["O", "4h", 0, 0.2497, 0.5], ["O", "8j", 0.1014, 0.2507, 0.9021], ["O", "8j", 0.2002, 0.2524, 0.3009]], "relaxed_in": "r²SCAN+U (U = 1 eV on uranium and 1 eV on Pu)", "starting_structure": "a guess, made by putting other elements into another crystal's structure, and relaxing or resizing it with learned potentials"}, "ground_state": {"method": "r²SCAN+U", "program": "our DFT code", "energy_above_hull_meV_per_atom": 5, "magnetic_order": "ferromagnetic"}, "notes_on_the_results": {"notes": ["The remaining notes are on the crystal's structure and ground state.", "An order of the f orbitals shifts atoms by up to 0.05 Å, which is averaged out in the structure that is given."]}, "run_times": {"this_property": ["Our DFT code, r²SCAN+U single point with Bader charges (15 atoms, 256 k-points, spin-polarised): 3.7 min on 16 vCPUs (Intel Xeon)."]}}